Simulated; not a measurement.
{"formula": "FeGa2S4", "space_group": "I-42m", "property": "piezoelectric response", "method": {"name": "r²SCAN, from the Berry phases and stresses of strained cells, the Born charges and the vibrations at Γ, at 0 K, with those charges from Berry phases, and with the electronic permittivity in HSE06, in its magnetic order and averaged over that order's domains", "program": "dft", "known_error": "In our tests of r²SCAN on three crystals like wurtzite, d₃₃ was 2 to 20% from the measured one, and a soft crystal's coefficients, or those whose electrons' and atoms' parts largely cancel, can be much further off; none of those tests was on a magnet."}, "notes": ["Perturbation theory here doesn't take r²SCAN with spin, so the electronic permittivity, on which k² and g rest in part, is HSE06's. In our tests HSE06's electronic permittivity was 5% below the measured one in MnO, and 7 to 25% below PBEsol+U's in four oxides.", "The coefficients are the independent ones of one structural domain, in Voigt's notation, with x along a and y in the plane of a and b. e is for a held strain, and d for a free crystal. Both change sign in the inverted crystal.", "The remaining notes are on the crystal's structure and ground state.", "r²SCAN can choose the wrong magnetic order, or give one to a crystal that really has none."], "caution": "Some of these results are doubtful; see the notes after them.", "values": {"largest_longitudinal_e_C_per_m2": 0.02, "largest_longitudinal_d_pC_per_N": 0.4, "largest_shear_d_pC_per_N": 1.6, "size_of_hydrostatic_d_pC_per_N": 0.0, "largest_longitudinal_g_mV_m_per_N": 4.9, "largest_thickness_coupling_k2_percent": 0.0, "largest_shear_thickness_coupling_k2_percent": 0.1, "largest_clamped_film_e31f_C_per_m2": 0.07, "largest_harvesting_figure_GPa": 0.08, "e_C_per_m2": {"e14": -0.06, "e36": 0.07}, "d_pC_per_N": {"d14": -1.6, "d36": 1.3}, "elastic_constants_GPa": {"C11": 75.2, "C12": 48.9, "C13": 32.2, "C33": 74.0, "C44": 36.8, "C66": 54.1}}, "structure": {"cell": {"a": 5.178, "c": 10.967}, "sites": [["Fe", "2a", 0, 0, 0], ["Ga", "4d", 0, 0.5, 0.25], ["S", "8i", 0.2437, 0.2437, 0.3759]], "relaxed_in": "r²SCAN", "starting_structure": "a calculated one from the Alexandria database"}, "ground_state": {"method": "r²SCAN", "program": "dft", "energy_above_hull_meV_per_atom": 0, "magnetic_order": "antiferromagnetic"}, "notes_on_the_results": {"notes": ["The longitudinal e is largest in size along (x, y, z) = (0.58, 0.58, 0.58), at −0.02 C/m². Of that, +0.69 comes from the electrons with the atoms held, and −0.71 from the atoms' shifts, to which the vibration at 324 cm⁻¹ (72% S and 25% Ga, by kinetic energy) gives −0.56.", "A plate's most nearly longitudinal thickness vibration has a coupling k² of under 0.1%, however the plate is cut. A shear thickness vibration's k² is up to 0.1%, with the normal along the lattice's [110]. Its motion is along (x, y, z) = (0.00, 0.00, 1.00), with an e of 0.06 C/m² in size and a stiffness at zero field of 36.8 GPa. The static permittivity along that normal is 8.7.", "In a film that its substrate holds in the plane, the transverse coefficient e₃₁,f, which is the charge on its faces for a stretch in the plane, is up to 0.07 C/m² in size, with the film's normal along (x, y, z) = (0.29, 0.29, 0.91). With that normal, e₃₁,f is +0.07 C/m² for a stretch along (x, y, z) = (0.64, 0.64, −0.41), against −0.06 for one across that. Of the +0.07, +0.16 comes from the electrons with the atoms held, and −0.09 from the atoms' shifts, to which the vibration at 352 cm⁻¹ (60% S and 37% Ga, by kinetic energy) gives −0.34. The harvesting figure e₃₁,f²/ε is up to 0.08 GPa, with the normal along (x, y, z) = (0.26, 0.26, 0.93), where the film's relative permittivity is 7.4.", "In size, the largest longitudinal d is 0.4 pC/N, along (x, y, z) = (0.58, 0.58, 0.58). The largest voltage coefficient g of a plate with electrodes on its faces, which is d over the free crystal's permittivity, both along its normal, is 4.9 mV m/N, along (x, y, z) = (0.56, 0.56, 0.60). The largest shear coefficient of any cut is 1.6 pC/N in size, with the field along a, and the shear in the plane normal to the field. The crystal isn't polar, so an equal pressure on all sides gives no polarisation.", "No total e here reaches 0.1 C/m², and two programs' values can differ by 0.02 C/m², so e and the figures that follow from it are rough.", "For comparison, the crystal was relaxed again and calculated wholly in PBEsol, with a U of 3.5 eV on Fe. Its volume there is 1.6% smaller. Its gap on the k-mesh is then 1.77 eV. That gives a largest longitudinal e of 0.06 C/m² and d of 1.0 pC/N. That relaxation, and any run in PBEsol with phonons or Berry phases, count in this record's times, but not in its values.", "The remaining notes are on the crystal's structure and ground state.", "Without a U, the gap in r²SCAN of a compound with moments on an open d shell can be several times too narrow."]}, "run_times": {"this_property": ["r²SCAN finite-difference Γ-point phonons with their ground state (14 atoms, 100 k-points, spin-polarised): 13 min on 16 vCPUs (Intel Xeon).", "r²SCAN single point with Berry-phase polarisation, 31 runs (14 atoms, spin-polarised): from 22 s to 2.1 min (both of those: 7×7×7 k-mesh) on 16 vCPUs, summing to 31 min.", "HSE06 single point (14 atoms, 30 k-points, spin-polarised): 35 s on 16 vCPUs (AMD EPYC).", "HSE06 DFPT permittivity and Born charges with their ground state (14 atoms, 30 k-points, further k-points of its own for the field's response, spin-polarised): 7.1 min on 32 vCPUs (Intel Xeon).", "PBEsol+U single point, 4 runs (14 atoms, spin-polarised): from 9 s (25 k-points, light settings) to 13 s (30 k-points) on 4 vCPUs (AMD EPYC), summing to 41 s.", "PBEsol+U single point (14 atoms, 144 k-points, spin-polarised): 12 s on 16 vCPUs (AMD EPYC).", "PBEsol+U search for the lowest filling of the orbitals, 2 runs (14 atoms, 15 k-points, spin-polarised, light settings): 11 s each on 4 vCPUs (AMD EPYC).", "PBEsol+U relaxation (14 atoms, 30 k-points, spin-polarised, 6 steps): 17 s on 16 vCPUs (AMD EPYC).", "PBEsol+U single point with band energies, 2 runs (14 atoms, 144 k-points, spin-polarised): 8 s (bands at 5 k-points) and 27 s (bands at 77 k-points) on 16 vCPUs (AMD EPYC).", "PBEsol+U DFPT Γ-point phonons, permittivity and Born charges with their ground state (14 atoms, 64 k-points, further k-points of its own for the field's response, spin-polarised): 2.0 min on 16 vCPUs (AMD EPYC).", "PBEsol+U single point with Berry-phase polarisation, 9 runs (14 atoms, 7×7×7 k-mesh, spin-polarised): 17 to 43 s each on 16 vCPUs (AMD EPYC), summing to 4.4 min.", "Together these used 18 vCPU-hours."]}}